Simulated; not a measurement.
{"formula": "Rb6MgS4", "space_group": "P6_3mc", "property": "orbital make-up of the electronic states", "method": {"name": "r²SCAN+rVV10, with Löwdin's projections of the states", "program": "our DFT code", "known_error": "In our tests on 61 crystals, our DFT code and VASP agreed within 0.05 eV on a centre and 1 point on a share nine times in ten, but another choice of orbitals often changes a share by 10 to 60% of itself, and typically moves a centre by 0.1 eV, or by 0.3 for an early metal's d and 0.7 for a metal's p."}, "notes": ["Our DFT code projects the states on free atoms' orbitals, made orthogonal by Löwdin's method, and our own script averages over energy, so counts and shares are approximate.", "A shell's centre is the mean energy of the middle 80% of its filled states, over all its element's atoms, and its marks are the means around their 10% and 90% points. Its count includes its share of the bonds, so a formally empty shell has one too.", "Energies are from the valence-band top, and states are counted down to −17 eV. A shell may have gaps between its marks, so its centre is a mean and needn't be a level. Weight in a distant band can pull a mark far out, and the centre too.", "The shares of the highest filled and the lowest empty state are means over any states that are degenerate with them. Those within 0.3 eV can differ, since a flatter band nearby can outweigh that state.", "These states are calculated without spin–orbit coupling, which would split Rb 4p.", "The remaining notes are on the crystal's structure and ground state.", "The gap in r²SCAN+rVV10 is typically 20 to 30% too narrow, by our tests."], "caution": "Some of these results are doubtful; see the notes after them.", "values": {"filled_shells": {"Rb 4p": {"electrons_per_atom": 6.0, "centre_eV": -10.63, "lower_mark_eV": -11.2, "upper_mark_eV": -10.1}, "S 3p": {"electrons_per_atom": 5.4, "centre_eV": -0.65, "lower_mark_eV": -1.6, "upper_mark_eV": -0.2}}, "shares_within_0.3_eV_of_the_valence_band_top_percent": {"S 3p": 95, "the rest": 5}, "shares_within_0.3_eV_of_the_conduction_band_bottom_percent": {"S 3p": 6, "the rest": 94}, "shares_of_the_highest_filled_state_percent": {"S 3p": 96, "the rest": 4}, "shares_of_the_lowest_empty_state_percent": {"S 3p": 2, "the rest": 98}}, "structure": {"cell": {"a": 10.242, "c": 7.921}, "sites": [["Rb", "6c", 0.1465, 0.8535, 0], ["Rb", "6c", 0.4709, 0.5291, 0.3157], ["Mg", "2b", "1/3", "2/3", 0.7029], ["S", "2b", "1/3", "2/3", 0.0181], ["S", "6c", 0.1989, 0.8011, 0.6056]], "relaxed_in": "r²SCAN+rVV10", "starting_structure": "a calculated one from the Alexandria database"}, "ground_state": {"method": "r²SCAN+rVV10", "program": "our DFT code", "energy_above_hull_meV_per_atom": 0, "magnetic_order": "none"}, "notes_on_the_results": {"notes": ["The highest energy at which Rb 4p holds most of the states is −10.06 eV, with no empty range between that and the next filled states.", "The rest of the states lies in shells that aren't named, such as most elements' outer s, or in no orbital, as between the atoms. At the conduction-band bottom it is so large that the named shells are a poor description. Most metals' empty p shells aren't projected on, so their neighbours' counts and shares take in part of that weight."]}, "run_times": {"this_property": ["Our DFT code, r²SCAN+rVV10 single point with density of states (22 atoms, 36 k-points, 7×7×7 k-mesh for the density of states): 42 s on 16 vCPUs (AMD EPYC)."]}}